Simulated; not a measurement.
{"formula": "Cs2Al2Sb2O7", "space_group": "P-3m1", "property": "dielectric response", "method": {"name": "r²SCAN perturbation theory, at 0 K", "program": "dft", "known_error": "In our tests against measurements, in r²SCAN, electronic permittivities of main-group and closed-shell compounds were typically 4% too high (65 crystals), and static ones under 20 were 4% off (85, mostly measured at room temperature)."}, "notes": ["The indices and the reflectance, at normal incidence, hold well below the gap and above the vibrations, and the polarisability is by Clausius and Mossotti's relation. A single permittivity is a mean over directions, and the single index and the reflectance follow from the mean electronic permittivity. The principal indices are listed lowest first, and the birefringence is their spread.", "Tensors have x along a and y in the plane of a and b, and a Born tensor is that of the atom at its site's listed position, with a row for each direction of the field. An element's sites are numbered in the structure's order.", "The listed frequencies are harmonic, at Γ and transverse, with each degenerate set given once. Stability away from Γ wasn't calculated.", "The values leave out spin–orbit coupling.", "The remaining notes are on the crystal's structure and ground state.", "The gap in r²SCAN is typically 20 to 30% too narrow, by our tests."], "values": {"static_permittivity": 6.6, "electronic_permittivity": 3.05, "ionic_permittivity": 3.55, "refractive_index": 1.75, "principal_refractive_indices": [1.691, 1.772, 1.772], "birefringence": 0.081, "reflectance_below_the_gap": 0.074, "electronic_polarisability_Å3_per_formula_unit": 24.6, "static_permittivity_tensor": [[7.32, 0, 0], [0, 7.32, 0], [0, 0, 5.14]], "electronic_permittivity_tensor": [[3.14, 0, 0], [0, 3.14, 0], [0, 0, 2.86]], "born_charges_e": [{"site": "Cs", "mean": 1.36, "tensor": [[1.32, 0, 0], [0, 1.32, 0], [0, 0, 1.42]]}, {"site": "Al", "mean": 2.75, "tensor": [[3.13, 0, 0], [0, 3.13, 0], [0, 0, 1.99]]}, {"site": "Sb", "mean": 2.44, "tensor": [[2.64, 0, 0], [0, 2.64, 0], [0, 0, 2.02]]}, {"site": "O1", "mean": -1.86, "tensor": [[-1.72, 0, 0], [0, -1.72, 0], [0, 0, -2.13]]}, {"site": "O2", "mean": -1.87, "tensor": [[-2.47, 0.68, -0.39], [0.68, -1.69, 0.23], [-0.14, 0.08, -1.46]]}], "infrared_active_frequencies_cm-1": [81, 87, 106, 231, 262, 369, 514, 531, 710, 796, 1018], "permittivity_that_each_adds": [0.46, 0.51, 1.1, 0.02, 0.12, 0.55, 0.0, 0.2, 0.56, 0.0, 0.03], "other_optical_frequencies_cm-1": [45, 73, 94, 123, 141, 141, 233, 346, 426, 510, 665, 710, 809], "highest_polar_longitudinal_frequency_cm-1": 1036}, "structure": {"cell": {"a": 5.726, "c": 8.96}, "sites": [["Cs", "2d", "1/3", "2/3", 0.4024], ["Al", "2c", 0, 0, 0.1906], ["Sb", "2d", "1/3", "2/3", 0.8546], ["O", "1a", 0, 0, 0], ["O", "6i", 0.1671, 0.8329, 0.7372]], "relaxed_in": "r²SCAN", "starting_structure": "a calculated one from the Materials Project"}, "ground_state": {"method": "r²SCAN", "program": "dft", "energy_above_hull_meV_per_atom": 0, "magnetic_order": "none"}, "notes_on_the_results": {"notes": ["Of the 3.55 that the ions add to the mean permittivity, 1.10 comes from the vibration at 106 cm⁻¹ (kinetic energy 79% O and 10% Sb), 0.56 from that at 710 cm⁻¹ (73% O and 25% Al) and 0.55 from that at 369 cm⁻¹ (83% O and 17% Al). The lowest vibration that adds 0.1 or more is at 81 cm⁻¹ (59% Cs and 31% Sb), and adds 0.46. The polar vibrations' mean frequency, weighted by what each adds and taken over inverse squares, is 121 cm⁻¹.", "The lowest optical vibration's kinetic energy is 59% Sb, 19% Cs and 16% O, and the highest one's 80% O and 20% Al.", "The structure's symmetry forbids piezoelectricity."]}, "run_times": {"this_property": ["r²SCAN DFPT Γ-point phonons, permittivity and Born charges with their ground state (13 atoms, 48 k-points, further k-points of its own for the field's response): 22 s on 16 vCPUs (AMD EPYC)."]}}